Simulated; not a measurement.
{"formula": "PdAlF6", "space_group": "P-1", "property": "effective masses", "method": {"name": "r²SCAN without spin–orbit coupling or phonons, as the bare bands' conductivity masses, averaged over each edge's carriers at 300 K", "program": "The DFT code and BoltzTraP2 26.3.1"}, "notes": ["A carrier's mass is the harmonic mean over directions.", "The distance to the next band is the least at one k-point, among the states within 0.1 eV of the edge.", "The moments are held in their order, which a real crystal may have lost at 300 K. Another order, even of nearly the same energy, can halve or double a heavy mass.", "Values are capped at 50 mₑ. A heavier mass is only rough, and the interpolation's noise can make it far too light.", "The remaining notes are on the crystal's structure and ground state.", "r²SCAN can choose the wrong magnetic order, or give one to a crystal that really has none."], "caution": "Some of these results are doubtful; see the notes after them.", "structure": {"cell": {"a": 4.837, "b": 4.889, "c": 5.19, "alpha": 62.76, "beta": 89.71, "gamma": 61.13}, "sites": [["Pd", "1a", 0, 0, 0], ["Al", "1f", 0.5, 0, 0.5], ["F", "2i", 0.1251, 0.1398, 0.2571], ["F", "2i", 0.2571, 0.1453, 0.7368], ["F", "2i", 0.4195, 0.4438, 0.2759]], "relaxed_in": "r²SCAN", "starting_structure": "a calculated one from the Alexandria database"}, "values": {"electron_mass_mₑ": "over 50", "electron_masses_by_direction_mₑ": {"at 13° from [111]": "over 50", "at 16° from [10−1]": "over 50", "at 16° from the normal to the ac plane": "over 50"}, "electron_density_of_states_mass_mₑ": 36, "effective_density_of_conduction_states_at_300_K_per_cm3": 5.4e+21, "distance_to_the_next_conduction_band_of_its_spin_eV": 0.54, "hole_mass_mₑ": 24, "hole_masses_by_direction_mₑ": {"at 5° from [1−11]": 10, "at 3° from [10−1]": "over 50", "at 6° from b": "over 50"}, "hole_density_of_states_mass_mₑ": 16, "effective_density_of_valence_states_at_300_K_per_cm3": 1.7e+21, "distance_to_the_next_valence_band_of_its_spin_eV": 0.71}, "ground_state": {"method": "r²SCAN", "program": "dft", "energy_above_hull_meV_per_atom": 74, "magnetic_order": "antiferromagnetic", "kind_of_order_is_decided_in_this_method": false}, "notes_on_the_results": {"notes": ["Electrons: 74 mₑ at 13° from [111], 110 at 16° from [10−1] and 530 at 16° from the normal to the ac plane, with a harmonic mean of 120. Their density-of-states mass, with all bands and valleys, is 36.1 mₑ. At the edge's own wavevector, the next band of its spin lies 0.59 eV higher. Among the states within 0.1 eV of the edge, that vertical distance falls to about 0.54 eV.", "Holes: 10.4 mₑ at 5° from [1−11], 54 at 3° from [10−1] and 96 at 6° from b, with a harmonic mean of 24.0. Their density-of-states mass, with all bands and valleys, is 16.4 mₑ. At the edge's own wavevector, the next band of its spin lies 0.98 eV lower. Among the states within 0.1 eV of the edge, that vertical distance falls to about 0.71 eV.", "The gap of these bands, 1.13 eV, is well under HSE06's, 2.92, so their edges may be other states than the real ones, or have other shapes.", "The magnetic cell is twice as large as the crystal's primitive cell. That folds the bands, so the next band can be the same one, brought from another wavevector.", "The remaining notes are on the crystal's structure and ground state.", "The magnetic order is undecided, since the lowest states are too close to rank with confidence.", "The gap depends on the order: in r²SCAN and on the same k-points, another state, with a net moment of 1.0 μB per formula unit, has a gap that is 0.14 eV narrower.", "Without a U, the gap in r²SCAN of a compound with moments on an open d shell can be several times too narrow."], "on_the_method": {"known_error": "We have no test on magnets or on bands as narrow as its electrons' and holes', whose masses depend strongly on the functional, and whose real carriers often hop as small polarons."}}, "run_times": {"this_property": ["r²SCAN single point with band energies, 5 runs (16 atoms, 224 k-points, spin-polarised): from 15 s (bands at 1 k-point) to 40 s (bands at 320 k-points) on 16 vCPUs (AMD EPYC), summing to 2.3 min.", "BoltzTraP2, band interpolation and Boltzmann transport (16 atoms, 4 bands, 237 irreducible k-points): 3 s on 4 vCPUs (AMD EPYC).", "Together these used 37 vCPU-minutes."]}}